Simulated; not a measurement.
{"series": "The ions of BF(NH2)ₙ, in the gas", "what_changes": "the number of NH2 ligands, n", "about": "These values are gathered from the members' own records, and the series may have further members that aren't given here. A pair of members is compared in the methods that have both. The methods disagree on it if two put it in opposite orders, each by more than any stated margin, and it's otherwise too close to tell if one is within that margin. Signs are counted likewise. A percentage is null where the mean size is within the margin. Agreement between methods doesn't show that they're right.", "quantities": [{"quantity": "the vertical ionisation energy, in eV", "methods_and_checks": ["Single points in PySCF, in a triple-zeta basis with diffuse functions (quadruple zeta for CCSD(T)), on ωB97X-D3(BJ) structures, with a shared spin–orbit shift and, unless the value is vertical, zero-point energy. A member may never have been made. The check that follows covers only the members that are marked as within it. On 58 measured vertical ionisation energies of main-group molecules (all closed-shell, and mostly halides, hydrides and organics), ωB97M-V is off by a mean of 0.14 eV (1.3%), which passes the limit of 3% that was set beforehand, as do its trends."], "members": [{"member": "BF", "note": "It's within the check.", "ωB97M-V": 11.16, "PBE0-D3(BJ)": 10.94, "r²SCAN-D4": 10.76, "B2GP-PLYP-D3(BJ)": 10.97, "CCSD(T)": 11.2}, {"member": "BF(NH2)", "ωB97M-V": 8.66, "PBE0-D3(BJ)": 8.93, "r²SCAN-D4": 8.96, "B2GP-PLYP-D3(BJ)": 8.83, "CCSD(T)": 8.83}, {"member": "BF(NH2)2", "note": "It's within the check.", "ωB97M-V": 9.78, "PBE0-D3(BJ)": 9.55, "r²SCAN-D4": 9.38, "B2GP-PLYP-D3(BJ)": 9.77, "CCSD(T)": 9.88}], "agreement": {"margin": 0.05, "all methods": {"on_each_member's_sign": {"agree": 3, "disagree": 0}, "on_each_pair's_order": {"agree": 3, "disagree": 0}}, "PBE0-D3(BJ) against ωB97M-V": {"on_each_member's_sign": {"agree": 3, "disagree": 0}, "on_each_pair's_order": {"agree": 3, "disagree": 0}, "mean_difference": -0.06, "mean_absolute_difference_as_percent_of_the_mean_size": 2.4, "mean_absolute_difference_in_changes_between_members_as_percent_of_their_mean_size": 20.0}, "r²SCAN-D4 against ωB97M-V": {"on_each_member's_sign": {"agree": 3, "disagree": 0}, "on_each_pair's_order": {"agree": 3, "disagree": 0}, "mean_difference": -0.167, "mean_absolute_difference_as_percent_of_the_mean_size": 3.7, "mean_absolute_difference_in_changes_between_members_as_percent_of_their_mean_size": 28.0}, "B2GP-PLYP-D3(BJ) against ωB97M-V": {"on_each_member's_sign": {"agree": 3, "disagree": 0}, "on_each_pair's_order": {"agree": 3, "disagree": 0}, "mean_difference": -0.01, "mean_absolute_difference_as_percent_of_the_mean_size": 1.2, "mean_absolute_difference_in_changes_between_members_as_percent_of_their_mean_size": 14.4}, "CCSD(T) against ωB97M-V": {"on_each_member's_sign": {"agree": 3, "disagree": 0}, "on_each_pair's_order": {"agree": 3, "disagree": 0}, "mean_difference": 0.103, "mean_absolute_difference_as_percent_of_the_mean_size": 1.0, "mean_absolute_difference_in_changes_between_members_as_percent_of_their_mean_size": 5.2}}}, {"quantity": "the adiabatic ionisation energy, in eV", "methods_and_checks": ["Single points in PySCF, in a triple-zeta basis with diffuse functions (quadruple zeta for CCSD(T)), on ωB97X-D3(BJ) structures, with a shared spin–orbit shift and, unless the value is vertical, zero-point energy. A member may never have been made. Each ion has the lowest form that any start reached. Other isomers weren't searched for, and may lie lower. The check that follows covers only the members that are marked as within it. On 34 measured adiabatic ionisation energies of main-group molecules (mostly small hydrides, halides and alkyls, and none of Ga, In, Sn or Zn), ωB97M-V is off by a mean of 0.16 eV (1.6%), which passes the limit of 3% that was set beforehand, as do its trends."], "members": [{"member": "BF", "note": "It's within the check.", "ωB97M-V": 11.09, "PBE0-D3(BJ)": 10.85, "r²SCAN-D4": 10.69, "B2GP-PLYP-D3(BJ)": 10.88, "CCSD(T)": 11.11}, {"member": "BF(NH2)", "ωB97M-V": 7.04, "PBE0-D3(BJ)": 7.29, "r²SCAN-D4": 7.34, "B2GP-PLYP-D3(BJ)": 7.17, "CCSD(T)": 7.2}, {"member": "BF(NH2)2", "ωB97M-V": 9.65, "PBE0-D3(BJ)": 9.42, "r²SCAN-D4": 9.26, "B2GP-PLYP-D3(BJ)": 9.64, "CCSD(T)": 9.74}], "agreement": {"margin": 0.05, "all methods": {"on_each_member's_sign": {"agree": 3, "disagree": 0}, "on_each_pair's_order": {"agree": 3, "disagree": 0}}, "PBE0-D3(BJ) against ωB97M-V": {"on_each_member's_sign": {"agree": 3, "disagree": 0}, "on_each_pair's_order": {"agree": 3, "disagree": 0}, "mean_difference": -0.0733, "mean_absolute_difference_as_percent_of_the_mean_size": 2.6, "mean_absolute_difference_in_changes_between_members_as_percent_of_their_mean_size": 12.1}, "r²SCAN-D4 against ωB97M-V": {"on_each_member's_sign": {"agree": 3, "disagree": 0}, "on_each_pair's_order": {"agree": 3, "disagree": 0}, "mean_difference": -0.163, "mean_absolute_difference_as_percent_of_the_mean_size": 3.9, "mean_absolute_difference_in_changes_between_members_as_percent_of_their_mean_size": 17.3}, "B2GP-PLYP-D3(BJ) against ωB97M-V": {"on_each_member's_sign": {"agree": 3, "disagree": 0}, "on_each_pair's_order": {"agree": 3, "disagree": 0}, "mean_difference": -0.03, "mean_absolute_difference_as_percent_of_the_mean_size": 1.3, "mean_absolute_difference_in_changes_between_members_as_percent_of_their_mean_size": 8.4}, "CCSD(T) against ωB97M-V": {"on_each_member's_sign": {"agree": 3, "disagree": 0}, "on_each_pair's_order": {"agree": 3, "disagree": 0}, "mean_difference": 0.09, "mean_absolute_difference_as_percent_of_the_mean_size": 1.0, "mean_absolute_difference_in_changes_between_members_as_percent_of_their_mean_size": 3.5}}}, {"quantity": "the peak of the total cross section for ionisation by electrons, in Å²", "methods_and_checks": ["The binary-encounter-Bethe (BEB) model, on PySCF's Hartree–Fock orbitals with its threshold moved to DFT's ionisation energy, or on G₀W₀'s levels from ωB97X-D3(BJ). Both have core potentials beyond Ne. On 13 measured peak cross sections of main-group molecules (etchants, CO2 and halides of Si, Ga, Ge and Sn), BEB on Hartree–Fock's levels is off by a mean of 1.54 Å² (20.6%), and it misses the limits that were set beforehand (20% in values, 50% in their differences, and 85% of those with the right sign). On those 13, BEB on G₀W₀'s levels is off by 22.7%, and misses the limits too. On 7 more (alcohols, oxides of nitrogen and C2H2), which are too few to judge, the two are off by 12.5% and 20.6%, or 16.1% and 19.5% with a rough value for SiMe4."], "members": [{"member": "BF", "BEB on Hartree–Fock's levels": 2.71, "BEB on G₀W₀'s levels": 2.9}, {"member": "BF(NH2)", "BEB on Hartree–Fock's levels": 5.05, "BEB on G₀W₀'s levels": 5.55}, {"member": "BF(NH2)2", "BEB on Hartree–Fock's levels": 7.35, "BEB on G₀W₀'s levels": 8.16}], "agreement": {"BEB on G₀W₀'s levels against BEB on Hartree–Fock's levels": {"on_each_member's_sign": {"agree": 3, "disagree": 0}, "on_each_pair's_order": {"agree": 3, "disagree": 0}, "mean_difference": 0.5, "mean_absolute_difference_as_percent_of_the_mean_size": 9.9, "mean_absolute_difference_in_changes_between_members_as_percent_of_their_mean_size": 13.4}}}, {"quantity": "the mean static electronic polarisability, in Å³", "methods_and_checks": ["ωB97M-V without its VV10 term, in PySCF, with all electrons in x2c-TZVPPall and diffuse functions. The polarisability is the electronic part alone, from the dipole in small static fields. The check that follows covers only the members that are marked as within it. On 16 measured polarisabilities (of hydrides, halides, three metallocenes and OsO4), ωB97M-V is off by a mean of 0.31 Å³ (3.6%), which passes the limit of 6% that was set beforehand, as do its trends."], "members": [{"member": "BF", "note": "It's within the check.", "ωB97M-V": 3.04}, {"member": "BF(NH2)", "ωB97M-V": 4.33}, {"member": "BF(NH2)2", "ωB97M-V": 5.02}]}]}